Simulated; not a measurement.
{"formula": "C6H5OF", "space_group": "P2_1", "property": "Bader charges", "method": {"name": "r²SCAN+rVV10, with Bader's analysis of the density", "program": "our DFT code", "known_error": "In our tests on over 100 crystals, our DFT code's and VASP's mean charges of an element differed by 0.01 e in the median, and by about 0.3 e at most, in perchlorates, where our DFT code's match a calculation with all the electrons."}, "notes": ["Sites are numbered by element in the order of the structure's list, and are given only where an element's atoms differ by 0.05 e or more.", "A Bader charge is not an oxidation state: in a salt it's usually smaller, and in an alloy it also counts how the atoms share the space.", "Our own script averages the atoms' charges, and gives any maximum of the density on a bond between two like atoms of a non-metal or metalloid to those atoms.", "The remaining notes are on the crystal's structure and ground state.", "In a crystal of molecules, the gap in r²SCAN+rVV10 was typically 35 to 45% narrower than by G₀W₀ in our tests."], "values": {"mean_charges_e": {"C": 0.16, "H": 0.19, "O": -1.21, "F": -0.7}, "charges_of_unlike_sites_e": {"C1": 0.01, "C2": -0.02, "C3": -0.02, "C4": 0.46, "C5": 0.51, "C6": 0.01, "H1": 0.1, "H2": 0.07, "H3": 0.08, "H4": 0.07, "H5": 0.64}, "mean_basin_volumes_Å3": {"C": 10.3, "H": 5.3, "O": 15.5, "F": 15.3}}, "structure": {"cell": {"a": 5.565, "b": 4.995, "c": 8.952, "beta": 106.48}, "sites": [["C", "2a", 0.0375, 0, 0.3484], ["C", "2a", 0.0994, 0.8705, 0.8939], ["C", "2a", 0.1387, 0.3817, 0.2102], ["C", "2a", 0.197, 0.4969, 0.7587], ["C", "2a", 0.2061, 0.1958, 0.3308], ["C", "2a", 0.2717, 0.6773, 0.8801], ["H", "2a", 0.0859, 0.8555, 0.4426], ["H", "2a", 0.1493, 1.0133, 0.9889], ["H", "2a", 0.2735, 0.5303, 0.1981], ["H", "2a", 0.4573, 0.666, 0.9609], ["H", "2a", 0.4801, 0.0471, 0.4918], ["O", "2a", 0.4408, 0.2135, 0.4315], ["F", "2a", 0.361, 0.3063, 0.7434]], "relaxed_in": "r²SCAN+rVV10", "starting_structure": "a measured one from the Crystallography Open Database"}, "ground_state": {"method": "r²SCAN+rVV10", "program": "our DFT code", "energy_above_hull_meV_per_atom": 235, "magnetic_order": "none"}, "notes_on_the_results": {"notes": ["The remaining notes are on the crystal's structure and ground state.", "Its volume ends 6% smaller than in the measured structure from which it began. The calculation leaves out thermal and zero-point expansion."]}, "run_times": {"this_property": ["Our DFT code, r²SCAN+rVV10 single point with Bader charges (26 atoms, 180 k-points): 17 s on 16 vCPUs (AMD EPYC)."]}}